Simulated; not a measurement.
{"formula": "C7H11NO5", "space_group": "P-1", "property": "orbital make-up of the electronic states", "method": {"name": "r²SCAN+rVV10, with Löwdin's projections of the states", "program": "our DFT code", "known_error": "In our tests on 61 crystals, our DFT code and VASP agreed within 0.05 eV on a centre and 1 point on a share nine times in ten, but another choice of orbitals often changes a share by 10 to 60% of itself, and typically moves a centre by 0.1 eV, or by 0.3 for an early metal's d and 0.7 for a metal's p."}, "notes": ["Our DFT code projects the states on free atoms' orbitals, made orthogonal by Löwdin's method, and our own script averages over energy, so counts and shares are approximate.", "A shell's centre is the mean energy of the middle 80% of its filled states, over all its element's atoms, and its marks are the means around their 10% and 90% points. Its count includes its share of the bonds, so a formally empty shell has one too.", "Energies are from the valence-band top, and states are counted down to −12 eV. A shell may have gaps between its marks, so its centre is a mean and needn't be a level. Weight in a distant band can pull a mark far out, and the centre too.", "The shares of the highest filled and the lowest empty state are means over any states that are degenerate with them. Those within 0.3 eV can differ, since a flatter band nearby can outweigh that state.", "The rest of the states lies in shells that aren't named, such as most elements' outer s, or in no orbital, as between the atoms.", "The remaining notes are on the crystal's structure and ground state.", "In a crystal of molecules, the gap in r²SCAN+rVV10 was typically 35 to 45% narrower than by G₀W₀ in our tests."], "caution": "Some of these results are doubtful; see the notes after them.", "structure": {"cell": {"a": 6.58, "b": 6.964, "c": 9.688, "alpha": 73.51, "beta": 80.11, "gamma": 73.94}, "sites": [["C", "2i", 0.0343, 0.2064, 0.0454], ["C", "2i", 0.1975, 0.7381, 0.8883], ["C", "2i", 0.2052, 0.0345, 0.6879], ["C", "2i", 0.2251, 0.1316, 0.541], ["C", "2i", 0.2544, 0.7114, 0.6386], ["C", "2i", 0.2623, 0.011, 0.4414], ["C", "2i", 0.2751, 0.8015, 0.4919], ["H", "2i", 0.1421, 0.5414, 0.1787], ["H", "2i", 0.174, 0.1193, 0.7702], ["H", "2i", 0.225, 0.3889, 0.3958], ["H", "2i", 0.2539, 0.5716, 0.908], ["H", "2i", 0.2647, 0.5487, 0.6838], ["H", "2i", 0.295, 0.7944, 0.9413], ["H", "2i", 0.2779, 0.0816, 0.3262], ["H", "2i", 0.3034, 0.706, 0.4167], ["H", "2i", 0.3618, 0.5642, 0.2038], ["H", "2i", 0.3519, 0.2503, 0.8795], ["H", "2i", 0.4074, 0.8813, 0.1316], ["O", "2i", 0.0708, 0.3118, 0.9181], ["O", "2i", 0.164, 0.0642, 0.1173], ["O", "2i", 0.2079, 0.3333, 0.5052], ["O", "2i", 0.269, 0.4671, 0.2303], ["O", "2i", 0.5038, 0.7475, 0.1668], ["N", "2i", 0.2229, 0.8301, 0.7324]], "relaxed_in": "r²SCAN+rVV10", "starting_structure": "a measured one from the Crystallography Open Database"}, "values": {"filled_shells": {"C 2p": {"electrons_per_atom": 2.6, "centre_eV": -5.4, "lower_mark_eV": -9.8, "upper_mark_eV": -1.3}, "H 1s": {"electrons_per_atom": 0.5, "centre_eV": -6.37, "lower_mark_eV": -9.5, "upper_mark_eV": -3.7}, "O 2p": {"electrons_per_atom": 4.8, "centre_eV": -3.56, "lower_mark_eV": -7.8, "upper_mark_eV": -0.8}, "N 2p": {"electrons_per_atom": 2.9, "centre_eV": -6.54, "lower_mark_eV": -10.9, "upper_mark_eV": -2.9}}, "shares_within_0.3_eV_of_the_valence_band_top_percent": {"C 2p": 60, "O 2p": 37, "N 2p": 1, "the rest": 1}, "shares_within_0.3_eV_of_the_conduction_band_bottom_percent": {"C 2p": 70, "N 2p": 23, "O 2p": 2, "H 1s": 1, "the rest": 4}, "shares_of_the_highest_filled_state_percent": {"C 2p": 59, "O 2p": 38, "N 2p": 1, "the rest": 1}, "shares_of_the_lowest_empty_state_percent": {"C 2p": 69, "N 2p": 24, "O 2p": 2, "H 1s": 1, "the rest": 4}}, "ground_state": {"method": "r²SCAN+rVV10", "program": "our DFT code", "energy_above_hull_meV_per_atom": 162, "magnetic_order": "none"}, "notes_on_the_results": {"notes": ["What a shell has below the lowest energy that is counted, as in the 2s bands of N, O and F, is left out, so its count can be short. That limit may run through a band here, so the marks and centres of N 2p may depend on it.", "The remaining notes are on the crystal's structure and ground state.", "Its volume ends 6% smaller than in the measured structure from which it began. The calculation leaves out thermal and zero-point expansion."]}, "run_times": {"this_property": ["Our DFT code, r²SCAN+rVV10 single point with density of states (48 atoms, 48 k-points, 486-point k-mesh for the density of states): 92 s on 16 vCPUs (AMD EPYC)."]}}